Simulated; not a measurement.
{"formula": "Na3MnF7", "space_group": "Cm", "property": "refractive index and optical absorption", "method": {"name": "r²SCAN+U by independent particles, moved to HSE06's gap, without excitons, local fields, phonons or spin–orbit coupling", "program": "dft", "known_error": "We have no test on magnets, and in our tests on 54 other crystals with direct gaps over 1.2 eV, it missed the refractive index measured below the gap by 3% on average."}, "notes": ["In a magnet one shift for all transitions is crude, and those within an ion's own shell, which colour many such crystals, are missing.", "The onsets share the error of HSE06's gap. In our tests on 44 magnetic insulators of 3d metals, HSE06 missed the measured gap, mostly an edge of absorption, by 0.7 eV on average, and was usually too wide.", "Coordinates of k are in the reciprocal axes of the conventional cell.", "The remaining notes are on the crystal's structure and ground state.", "In our tests on five chlorides and bromides, the gap in r²SCAN with a U was up to 1.5 eV too narrow. We have tested no fluoride, whose gap may be several eV too narrow.", "r²SCAN+U can choose the wrong magnetic order, or give one to a crystal that really has none."], "caution": "The crystal's structure or ground state is in some doubt; see the notes after the results.", "structure": {"cell": {"a": 7.544, "b": 7.414, "c": 5.68, "beta": 116.5}, "sites": [["Na", "2a", 0, 0, 0], ["Na", "4b", 0.0119, 0.2694, 0.536], ["Mn", "2a", 0.4996, 0, 0.0278], ["F", "2a", 0.3502, 0, 0.2076], ["F", "2a", 0.6567, 0, 0.859], ["F", "2a", 0.9824, 0, 0.6169], ["F", "4b", 0.1437, 0.3183, 0.2432], ["F", "4b", 0.3539, 0.1754, 0.8045]], "relaxed_in": "r²SCAN+U (U = 1.7 eV on Mn)", "starting_structure": "a calculated one from the Alexandria database"}, "values": {"refractive_index_at_long_wavelengths": 1.49, "electronic_permittivity": 2.23, "refractive_index_at_589_nm": 1.51, "refractive_index_at_589_nm_by_polarisation": {"at 15° from a": 1.49, "at 12° from c": 1.52, "along b": 1.53}, "birefringence_at_long_wavelengths": 0.036, "birefringence_at_589_nm": 0.039, "abbe_number": 29, "onset_of_direct_absorption_at_1_per_μm_eV": 3.5, "onset_above_band_gap_eV": 0.08, "onset_of_direct_absorption_at_10_per_μm_eV": 6.2, "direct_absorption_at_589_nm_per_μm": 0, "efficiency_of_an_ideal_solar_cell_0.5_μm_thick_by_direct_absorption_percent": 0.9}, "ground_state": {"method": "r²SCAN+U", "program": "dft", "energy_above_hull_meV_per_atom": 65, "magnetic_order": "ferromagnetic", "kind_of_order_is_decided_in_this_method": false}, "notes_on_the_results": {"notes": ["Every transition is moved up by 1.47 eV, which makes the least direct gap 3.50 eV, as in HSE06. The band gap in HSE06 is 3.43 eV, and without a phonon or the flip of a spin nothing is absorbed between the two.", "The transition across r²SCAN+U's least direct gap, at the zone-boundary point k = (1, 0, −0.5), is forbidden or nearly so: its Kane energy 2|p|²/m is under 0.01 eV. No transition at that point up to 3.0 eV higher has a mean Kane energy of 1 eV.", "The polarisations' onsets lie close together: their spread, from where one reaches 1 per μm to where all do, is 0.06 eV.", "Up to 10 eV, the mean ε₂, smoothed by 0.1 eV, has 5 peaks, of which the lowest in energy and the most prominent are 0.31 at 4.3 eV, 2.5 at 6.9 eV, 3.7 at 8.0 eV and 2.3 at 9.6 eV.", "The remaining notes are on the crystal's structure and ground state.", "An estimate puts this formula's other structure higher. It rests on a stored DFT result in the DFT code's r²SCAN+U+rVV10, shifted by a fit to the scale of the DFT code's r²SCAN+U. Only the shift depends on a structure that a learned potential relaxed.", "The magnetic order is undecided, since the lowest states are too close to rank with confidence.", "The gap depends on the order: in r²SCAN+U and on the same k-points, another state, with opposed spins and no net moment, has a gap that is 0.11 eV wider."]}, "run_times": {"this_property": ["HSE06 single point with band energies (11 atoms, 48 k-points, bands at 5 k-points, spin-polarised): 49 s on 16 vCPUs (Intel Xeon).", "r²SCAN+U single point with independent-particle optics (11 atoms, 288 k-points, 84 bands, k·p interpolation between the k-points, spin-polarised): 82 s on 16 vCPUs (Intel Xeon).", "r²SCAN+U single point with independent-particle optics (11 atoms, 288 k-points, 1 k-point for the optics, 21 empty bands, spin-polarised): 58 s on 16 vCPUs (Intel Xeon).", "Together these used 50 vCPU-minutes."]}}